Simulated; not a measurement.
{"formula": "GeS", "space_group": "P2_12_12_1", "property": "electric field gradients and quadrupole couplings", "method": {"name": "r²SCAN", "program": "dft", "known_error": "In our tests on 74 crystals, 83 quadrupole couplings of various elements lay typically 10% from the measured ones, and within 25% four times in five, though small ones can be far off."}, "notes": ["The gradients are for atoms at rest. Vzz is the tensor's principal value of largest size. A coupling is the size of eQVzz/h, for the isotope's tabulated quadrupole moment Q (Stone, IAEA, INDC(NDS)-0833, 2021). A site's number counts its element's sites in the structure's order.", "The remaining notes are on the crystal's structure and ground state.", "The gap in r²SCAN is typically 20 to 30% too narrow, by our tests."], "structure": {"cell": {"a": 5.689, "b": 5.739, "c": 11.359}, "sites": [["Ge", "4a", 0.2309, 0.1453, 0.2509], ["Ge", "4a", 0.2343, 0.4844, 0.971], ["S", "4a", 0.1846, 0.5803, 0.2615], ["S", "4a", 0.1886, 0.8989, 0.544]], "relaxed_in": "r²SCAN", "starting_structure": "a calculated one from the Alexandria database"}, "values": {"sites": {"Ge1": {"Vzz_1e21_V_per_m2": -9.28, "asymmetry": 0.43, "isotope": "73Ge", "quadrupole_coupling_size_MHz": 44.0, "highest_NQR_line_MHz": 7.22}, "Ge2": {"Vzz_1e21_V_per_m2": -8.76, "asymmetry": 0.43, "isotope": "73Ge", "quadrupole_coupling_size_MHz": 41.5, "highest_NQR_line_MHz": 6.82}, "S1": {"Vzz_1e21_V_per_m2": -5.21, "asymmetry": 0.63, "Vzz_axis": "at 62° to its shortest bond (to Ge)", "isotope": "33S", "quadrupole_coupling_size_MHz": 8.75, "highest_NQR_line_MHz": 4.66}, "S2": {"Vzz_1e21_V_per_m2": -8.16, "asymmetry": 0.07, "Vzz_axis": "at 66° to its shortest bond (to Ge)", "isotope": "33S", "quadrupole_coupling_size_MHz": 13.7, "highest_NQR_line_MHz": 6.85}}}, "ground_state": {"method": "r²SCAN", "program": "dft", "energy_above_hull_meV_per_atom": 95, "magnetic_order": "none"}, "notes_on_the_results": {"notes": ["By Löwdin's projections, S1's p orbital along the axis of Vzz holds 1.59 electrons, and the two across it 1.43 each on average; S2's p orbital along the axis of Vzz holds 1.65 electrons, and the two across it 1.40 each on average. These counts move charge from anions to cations, so they compare only between sites with like neighbours, and to about 0.03 electron. In our tests such counts followed large changes of a gradient, but not always those of about 10%.", "The remaining notes are on the crystal's structure and ground state.", "Another structure of this formula, a measured one (COD 2107064) in space group Pnma, whose strongest bonds, judged by their lengths, form layers, lies 51 meV per atom below the crystal."]}, "run_times": {"this_property": ["r²SCAN single point with electric field gradients (16 atoms, 100 k-points): 26 s on 4 vCPUs (AMD EPYC).", "r²SCAN single point (16 atoms, 100 k-points): 38 s on 4 vCPUs (AMD EPYC).", "Together these used 4.3 vCPU-minutes."]}}